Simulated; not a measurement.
{"formula": "C17H19ClN2S", "space_group": "Pc", "property": "orbital make-up of the electronic states", "method": {"name": "r²SCAN+rVV10, with Löwdin's projections of the states", "program": "our DFT code", "known_error": "In our tests on 61 crystals, our DFT code and VASP agreed within 0.05 eV on a centre and 1 point on a share nine times in ten, but another choice of orbitals often changes a share by 10 to 60% of itself, and typically moves a centre by 0.1 eV, or by 0.3 for an early metal's d and 0.7 for a metal's p."}, "notes": ["Our DFT code projects the states on free atoms' orbitals, made orthogonal by Löwdin's method, and our own script averages over energy, so counts and shares are approximate.", "A shell's centre is the mean energy of the middle 80% of its filled states, over all its element's atoms, and its marks are the means around their 10% and 90% points. Its count includes its share of the bonds, so a formally empty shell has one too.", "What a shell has below the lowest energy that is counted, as in the 2s bands of N, O and F, is left out, so its count can be short.", "Energies are from the valence-band top, and states are counted down to −12 eV. A shell may have gaps between its marks, so its centre is a mean and needn't be a level. Weight in a distant band can pull a mark far out, and the centre too.", "The shares of the highest filled and the lowest empty state are means over any states that are degenerate with them. Those within 0.3 eV can differ, since a flatter band nearby can outweigh that state.", "The rest of the states lies in shells that aren't named, such as most elements' outer s, or in no orbital, as between the atoms.", "The remaining notes are on the crystal's structure and ground state.", "In a crystal of molecules, the gap in r²SCAN+rVV10 was typically 35 to 45% narrower than by G₀W₀ in our tests."], "values": {"filled_shells": {"C 2p": {"electrons_per_atom": 2.8, "centre_eV": -4.27, "lower_mark_eV": -8.7, "upper_mark_eV": -0.5}, "H 1s": {"electrons_per_atom": 0.7, "centre_eV": -5.25, "lower_mark_eV": -9.5, "upper_mark_eV": -2.3}, "N 2p": {"electrons_per_atom": 3.9, "centre_eV": -5.5, "lower_mark_eV": -9.7, "upper_mark_eV": -0.7}, "S 3p": {"electrons_per_atom": 3.9, "centre_eV": -2.6, "lower_mark_eV": -6.6, "upper_mark_eV": -0.3}, "Cl 3p": {"electrons_per_atom": 5.7, "centre_eV": -0.67, "lower_mark_eV": -1.3, "upper_mark_eV": -0.3}}, "shares_within_0.3_eV_of_the_valence_band_top_percent": {"C 2p": 74, "S 3p": 8, "Cl 3p": 8, "N 2p": 4, "H 1s": 4, "the rest": 1}, "shares_within_0.3_eV_of_the_conduction_band_bottom_percent": {"C 2p": 61, "N 2p": 16, "S 3p": 6, "H 1s": 4, "the rest": 13}, "shares_of_the_highest_filled_state_percent": {"C 2p": 77, "S 3p": 8, "H 1s": 5, "Cl 3p": 5, "N 2p": 3, "the rest": 1}, "shares_of_the_lowest_empty_state_percent": {"C 2p": 54, "N 2p": 20, "S 3p": 6, "H 1s": 5, "the rest": 15}}, "structure": {"cell": {"a": 8.944, "b": 9.21, "c": 11.276, "beta": 123.24}, "sites": [["C", "2a", 0, 0.0246, 0], ["C", "2a", 0.0566, 0.1651, 0.9976], ["C", "2a", 0.0643, 0.0387, 0.6322], ["C", "2a", 0.1659, 0.2419, 0.1217], ["C", "2a", 0.1778, 0.0366, 0.2577], ["C", "2a", 0.2266, 0.1792, 0.2533], ["C", "2a", 0.3347, 0.3479, 0.7825], ["C", "2a", 0.3407, 0.2717, 0.3825], ["C", "2a", 0.3494, 0.3193, 0.9093], ["C", "2a", 0.368, 0.226, 0.5222], ["C", "2a", 0.456, 0.3504, 0.6286], ["C", "2a", 0.4768, 0.318, 0.768], ["C", "2a", 0.5064, 0.2603, 0.0235], ["C", "2a", 0.6329, 0.2588, 0.8821], ["C", "2a", 0.6484, 0.2302, 1.0096], ["C", "2a", 0.6845, 0.3727, 0.5662], ["C", "2a", 0.8675, 0.0508, 0.3641], ["H", "2a", 0.0241, 0.1488, 0.637], ["H", "2a", 0.2011, 0.3533, 0.1157], ["H", "2a", 0.2127, 0.3938, 0.693], ["H", "2a", 0.2251, -0.0158, 0.3585], ["H", "2a", 0.2375, 0.2067, 0.506], ["H", "2a", 0.2385, 0.3453, 0.9193], ["H", "2a", 0.2852, 0.3815, 0.3577], ["H", "2a", 0.3669, 0.4445, 0.5815], ["H", "2a", 0.4475, 0.1266, 0.564], ["H", "2a", 0.5183, 0.2396, 0.123], ["H", "2a", 0.7148, 0.4494, 0.7423], ["H", "2a", 0.7451, 0.2371, 0.8732], ["H", "2a", 0.7727, 0.1867, 0.098], ["H", "2a", 0.7335, 0.0428, 0.3445], ["H", "2a", 0.8806, 0.4233, 0.5319], ["H", "2a", 0.9184, 0.4738, 0.6982], ["H", "2a", 0.8631, 0.0004, 0.2746], ["H", "2a", 0.8974, 0.1662, 0.3667], ["H", "2a", 1.0096, 0.217, 0.8965], ["N", "2a", 0.6294, 0.3899, 0.6529], ["N", "2a", 0.8457, 0.4175, 0.6047], ["S", "2a", 0.5592, 0.2861, 0.4031], ["Cl", "2a", 0.9806, 0.4427, 0.3988]], "relaxed_in": "r²SCAN+rVV10", "starting_structure": "a measured one from the Crystallography Open Database"}, "ground_state": {"method": "r²SCAN+rVV10", "program": "our DFT code", "energy_above_hull_meV_per_atom": 145, "magnetic_order": "none"}, "notes_on_the_results": {"notes": ["The remaining notes are on the crystal's structure and ground state.", "Its volume ends 6% smaller than in the measured structure from which it began. The calculation leaves out thermal and zero-point expansion."]}, "run_times": {"this_property": ["Our DFT code, r²SCAN+rVV10 single point with density of states (80 atoms, 3×3×3 k-mesh, 252-point k-mesh for the density of states): 4.4 min on 16 vCPUs (AMD EPYC)."]}}